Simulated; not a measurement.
{"film": "amorphous In–Ga oxide (In:Ga = 3:1)", "defect": "one added H", "series": "Added H atoms in amorphous In–Ga oxide (In:Ga = 3:1), from site to site", "method": "Plane-wave PAW DFT in our DFT code, at the one k-point (¼, ¼, ¼) and at the film's own fixed lattice. r²SCAN found the structures, with the middle of a smooth cutoff at 330 eV in the searches and then at 540 eV. HSE06, DD-PBE0 and HISS are single points at those structures, at 510 eV. DD-PBE0 has 1/ε∞ = 0.255 of exact exchange, by the film's calculated ε∞, and HISS is a double range-separated hybrid. An even number of electrons was relaxed without spin, and then tested for a lower magnetic state in r²SCAN, but in the hybrids only at saddles with a narrow gap. \"HSE06, relaxed\" is no single point, but has each structure converged again in HSE06. At each charge DFT relaxed starting structures about the site, and for a full shell that stayed there a learned potential proposed more. The lowest form at the site was taken, which needn't be the lowest in the cell. Where hops were searched, it then settled, step by step, into any lower minimum that it reaches with its electrons kept, either over less than 0.2 eV or, if that minimum is no hop away, by a way no higher than its lowest hop. Values are for the settled form unless they say otherwise. H was searched throughout one sphere, of radius 3.5 Å about an O, so its forms lie at different places. At +1 it's a hydroxyl. At −1 it was searched as H⁻ on metal, and separately as a hydroxyl beside two electrons that metals trap within 4.2 Å of the H, and a level takes the lower of those in each method unless it says otherwise. That second search mostly began by drawing two metals together as the O between them made way. It had no learned potential, hops or settling, so how fast its form arises is unknown, and charge 0 wasn't started from it. A formation energy has the Fermi level at the conduction edge, counts O from ½O₂ and H from ½H₂ at rest, and has Kumagai and Oba's correction for a charge's images. A level (q/q′) is the Fermi level at which those charges tie. Levels are counted from the same method's conduction edge in the perfect cell, with its atoms at rest, so a negative one is in the gap and a positive one in the band. That edge is at Γ, from a 2×2×2 mesh. Electrons that spread over more than a quarter of the atoms are the band's, and give no value. Atoms' shares and charges, lengths and harmonic wavenumbers are r²SCAN's. A free energy adds the ideal gas and three modes for each atom that comes or goes, and no other change in the film's vibrations or edges. To see whether the glass itself had relaxed, each full shell's form was undone, with any missing O put back in the best of up to 25 holes. A form one hop away wasn't, and may include such a gain. It's the end of one of the lowest few hops, and others may end lower. In, Ga and Zn count as bonded to O within 2.65, 2.35 and 2.5 Å, and to H within 2.45, 2.2 and 2.25. A bond to O is broken or made if it passes that by 0.15 Å on both sides. Coordinates are in Å from the O, the vacant site, the H or the middle of two H.", "film's_making": "The film is modelled by 8 cubic, periodic and stoichiometric cells of 180 atoms, with no surface and no hydrogen of their own. A learned potential cooled each from a melt, at 10 K/ps from 1,900 to 700 K, at no pressure. r²SCAN relaxed the cells to zero pressure, though a cube keeps a shear stress of about 1 GPa, and aged them: it put a vacancy (neutral, and +2) or a proton at each O, or a hydride beside each metal atom, relaxed, undid that and relaxed again, and kept any form that was over 0.04 eV lower with no O–O or metal–metal bond. A wider search can still find lower ones. A sputtered or ALD film isn't made so, and its structure may differ.", "known_errors": "At 34 sites r²SCAN's search was repeated with twice the effort and another seed. Of their 60 forms, 49 kept their energy within 0.05 eV. Seven came out lower, by up to 0.4 eV (about 30% of r²SCAN's gap), and four higher, by up to 0.75. Forms in five compositions were relaxed again in cells eight times as large, in r²SCAN at the lower cutoff and with no new search. Some bare vacancies then gave their electrons to the band, and fell by 0.4 to 1.5 eV (30% of r²SCAN's gap or more), so the small cell can hold forms that a film wouldn't. They were all three neutral ones whose filled level lay within 0.3 eV of the conduction edge, three of 13 from there to 0.7, and seven of nine at +1 within 0.6, but none of 13 deeper forms. With electrons kept at the defect, 39 levels moved by 0.05 eV (root mean square; 4% of that gap), and 81 formation energies by 0.06, but 20 others, in which more than five atoms move over 0.5 Å, by 0.18 (15%). At the same structures, 16 r²SCAN levels differed in VASP by 0.04 eV, and 40 formation energies by 0.07 (root mean squares; 3 and 5% of the gap). From each method's conduction edge, 29 levels lay on average 0.57 eV higher in r²SCAN than in the RPA with G₀W₀'s edge, and 0.40 higher in HSE06 (19 and 14% of G₀W₀'s gap). DD-PBE0's and HISS's differed from the RPA's by 2 and 5% of it (root mean squares), though their gaps are 17% wider. Those tests were made before the hydroxyl was searched at −1. With about twice the starts its energy stayed within 0.05 eV at 17 of 24 sites, fell at six, by up to 0.3 eV (about 25% of r²SCAN's gap), and rose at one, by 0.4. A site then also starts from the whole cell's other minima, which lowered about one in eight, by a median of 0.3 eV and up to 1.2. Others may be missed by as much. In cells eight times as large, 20 forms with two electrons trapped beside one H were relaxed again too. Five of the nine whose filled level lay over r²SCAN's conduction edge or within 0.3 eV of it gave them to the band, but none of 11 deeper ones. With their electrons kept, their levels moved by 0.05 eV (root mean square; 3% of r²SCAN's gap). With the hydroxyl, 13 r²SCAN levels differed in VASP by 0.02 eV (2% of the gap), and 11 lay on average 0.57 eV over the RPA's, HSE06's 0.36 over, DD-PBE0's 0.04 under and HISS's 0.06 over (19, 12, 1 and 2% of G₀W₀'s gap). The correction for images puts its whole charge at the H, which by a model of two point charges lowers its level by about 0.02 eV.", "lab_check": "We found no measured thermodynamic level or formation energy of this defect in an amorphous film, so those and their trends with composition are unchecked. r²SCAN and HSE06 make H a shallow donor in crystalline ZnO, In₂O₃ and β-Ga₂O₃, as H or muonium is observed to be, while DD-PBE0 and HISS put its (+1/−1) level 0.3 eV under β-Ga₂O₃'s conduction edge. In dense amorphous InGaZnO₄ each method makes the lowest H⁺ stabler than the lowest H⁻ up to the conduction edge, in all eight cells, and in HSE06 no neutral atom was stable at any of 58 sites, as measured carriers and muons imply. A hydroxyl beside two trapped electrons, which was searched after that check, is stabler than the cell's lowest H⁺ at the edge in one of them in DD-PBE0 and HISS, and in none in r²SCAN or HSE06. With no bar set, H⁻'s filled level there (at the 50 or so sites where it stood out from the valence band) was on average 27% shallower in HSE06 than a measured state that grows with H but may be OH's, and 3 to 6% deeper in HISS and DD-PBE0. Five of hydrogen's harmonic wavenumbers in crystalline ZnO and In₂O₃ were 5.3% from measured ones in r²SCAN (root mean square, with the stretches' anharmonicity taken out), which just misses our bar of 5%. HSE06's gap of amorphous InGaZnO₄ is 21% under measured ones, and DD-PBE0's and HISS's are 8 to 9% over.", "cell": {"atoms": "In54 Ga18 O108", "side_Å": 13.36, "film's_density_g/cm³": 6.51}, "site": "cell 2, site 136, an O that was chosen at random, apart from its cell's others", "cell's_gap_eV": {"r²SCAN": 1.31, "HSE06": 2.28, "DD-PBE0": 3.02, "HISS": 3.21, "HSE06, relaxed": 2.39}, "calculated_static_permittivity_in_the_correction": 15.0, "charges": [{"charge": "+1", "starting_structures": "55, of which 14 went to another place or bonding", "hydrogen_is": "a hydroxyl", "hydrogen": [{"nearest_O_Å": 0.992, "next_O_Å": 1.8, "between_those_O_Å": 2.79, "nearest_O's_metals": "In at 2.19 Å (6 O), In at 2.29 Å (6 O), In at 2.33 Å (6 O)", "Bader_charge_e": 0.62}], "from_the_chosen_site_Å": 2.86, "film's_change": {"furthest_move": "In by 1.96 Å", "move_over_0.5_Å": "1 In and 2 O", "bonds_broken": "4 In–O", "bonds_made": "4 In–O and 1 Ga–O"}, "atoms_within_3.5_Å_xyz": "H 0.00 0.00 0.00; O 0.49 -0.47 0.73; O -1.08 0.79 -1.20; O 0.92 -1.31 -1.89; O -2.15 -1.49 0.55; In -0.38 -2.41 1.25; In 2.34 -1.44 -0.30; In -2.73 0.48 0.17; O 1.64 2.04 -1.10; In 0.78 0.16 2.90; In -0.91 -0.53 -2.84; O 1.18 2.14 2.01; In -0.30 2.88 -1.40; Ga -0.73 2.78 1.86; O 2.04 -1.54 2.39", "H's_wavenumbers_cm⁻¹": [3188, 1047, 1011], "formation_energy_eV": {"r²SCAN": -1.09, "HSE06": -0.75, "DD-PBE0": -0.42, "HISS": -0.14, "HSE06, relaxed": -0.69}, "of_which_the_images'_correction_in_r²SCAN_eV": 0.09, "to_add_for_a_free_energy_eV": {"for its H, against 0.05 bar of H₂": {"100 °C": 0.44}}}, {"charge": "0", "searched_without": "any start from the hydroxyl beside trapped electrons, which with one electron may be a form too, and the lowest", "starting_structures": "2, of which 2 gave electrons to the conduction band", "no_form": "r²SCAN found none here, and the hybrids weren't tried."}, {"charge": "−1", "searched_as": "H⁻ on metal", "starting_structures": "45, of which 8 went to another place or bonding and 12 gave electrons to the conduction band", "hydrogen_is": "H on metal", "hydrogen": [{"nearest_O_Å": 2.519, "its_metals": "In at 1.89 Å (5 O), In at 1.97 Å (5 O)", "Bader_charge_e": -0.46}], "from_the_chosen_site_Å": 2.87, "film's_change": {"furthest_move": "O by 1.20 Å", "move_over_0.5_Å": "3 O and 1 In", "bonds_broken": "3 In–O", "bonds_made": "3 In–O and 1 Ga–O"}, "atoms_within_3.5_Å_xyz": "H 0.00 0.00 0.00; In 1.31 -0.01 -1.37; In -1.84 -0.36 0.62; O -0.90 0.41 2.32; O 0.20 -1.81 -1.82; O -1.87 1.94 -0.02; O -0.32 0.85 -2.66; Ga -1.21 2.14 -1.76; O -2.66 -1.01 -1.13; O 1.27 2.55 1.13; O 2.80 -1.16 -0.53; In -0.74 2.47 1.77; In -1.42 -1.00 -2.87; O 2.46 1.75 -1.55; O 0.66 -2.63 2.07; In 0.26 -0.92 3.30", "H's_wavenumbers_cm⁻¹": [1484, 747, 598], "highest_filled_Kohn–Sham_level_with_over_8%_on_H,_where_near_or_over_the_valence_edge_eV": {"r²SCAN": -1.21, "HSE06": -2.06, "DD-PBE0": -2.78, "HISS": -2.89, "HSE06, relaxed": -2.12}, "formation_energy_eV": {"r²SCAN": 1.29, "HSE06": 1.25, "DD-PBE0": 0.92, "HISS": 0.94, "HSE06, relaxed": 1.22}, "of_which_the_images'_correction_in_r²SCAN_eV": 0.05, "to_add_for_a_free_energy_eV": {"for its H, against 0.05 bar of H₂": {"100 °C": 0.29}}}, {"charge": "−1", "searched_as": "a hydroxyl beside two trapped electrons", "starting_structures": "96, of which 74 gave electrons to the conduction band, 5 went to another place or bonding and 5 trapped their charge elsewhere in the film", "hydrogen_is": "a hydroxyl", "hydrogen": [{"nearest_O_Å": 0.982, "next_O_Å": 1.81, "between_those_O_Å": 2.78, "nearest_O's_metals": "In at 2.10 Å (5 O), In at 2.24 Å (6 O)", "Bader_charge_e": 0.59}], "trapped_electrons": {"of_the_highest_filled_level": "In with 5 O has 15% (and gains 0.50 e), In with 5 O has 11% (and gains 0.35 e), In with 4 O has 11% (and gains 0.32 e)", "closest_of_those_metals": "In–In at 3.11 Å, against 3.27 in the perfect film"}, "from_the_chosen_site_Å": 2.95, "film's_change": {"furthest_move": "O by 2.92 Å", "move_over_0.5_Å": "4 O and 1 In", "bonds_broken": "5 In–O", "bonds_made": "5 In–O and 1 Ga–O"}, "atoms_within_3.5_Å_xyz": "H 0.00 0.00 0.00; O -0.38 -0.80 -0.43; O 0.52 1.65 0.53; In -1.47 1.56 1.26; In 0.93 -1.07 -2.05; O -1.81 -0.53 1.77; O 1.80 -0.93 1.88; In -2.52 -1.25 0.01; O -2.53 1.07 -0.62; In -0.16 -1.36 2.62; O 1.92 0.81 -2.13; In 1.12 2.69 -1.17; Ga -1.80 1.21 -2.33; O -0.09 0.92 3.08; In 1.79 1.45 2.24; O -0.88 -0.05 -3.26; In 1.86 -2.83 0.39", "H's_wavenumbers_cm⁻¹": [3364, 1164, 737], "trapped_electrons'_Kohn–Sham_level_eV": {"r²SCAN": -0.22, "HSE06": -0.71, "DD-PBE0": -1.39, "HISS": -1.19, "HSE06, relaxed": -0.85}, "formation_energy_eV": {"r²SCAN": 1.61, "HSE06": 1.54, "DD-PBE0": 1.23, "HISS": 1.48, "HSE06, relaxed": 1.48}, "of_which_the_images'_correction_in_r²SCAN_eV": 0.06, "to_add_for_a_free_energy_eV": {"for its H, against 0.05 bar of H₂": {"100 °C": 0.44}}, "relaxed_at_+1,_in_r²SCAN_at_the_lower_cutoff": {"over_the_form_given_at_+1_eV": 0.46, "film's_furthest_atom_from_its_first_place_Å": 0.75}}], "level_(+1/−1)_from_the_conduction_edge_eV": {"r²SCAN": 1.19, "HSE06": 1.0, "DD-PBE0": 0.67, "HISS": 0.54, "HSE06, relaxed": 0.96}, "that_level_with_each_form_at_−1_eV": {"searched as H⁻ on metal": {"r²SCAN": 1.19, "HSE06": 1.0, "DD-PBE0": 0.67, "HISS": 0.54, "HSE06, relaxed": 0.96}, "searched as a hydroxyl beside two trapped electrons": {"r²SCAN": 1.35, "HSE06": 1.14, "DD-PBE0": 0.83, "HISS": 0.81, "HSE06, relaxed": 1.09}}, "stable_charge_at_the_conduction_edge,_before_any_hop": {"r²SCAN": "+1", "HSE06": "+1", "DD-PBE0": "+1", "HISS": "+1", "HSE06, relaxed": "+1"}, "those_methods_agree_on_it": true, "notes": ["At charge +1, the film doesn't go back once the defect is undone, but in r²SCAN stays 0.12 eV over where it began.", "In the first form at −1, the film doesn't go back once the defect is undone, but in r²SCAN stays 0.08 eV over where it began.", "In the second form at −1, in r²SCAN, the highest filled level lies over the conduction edge or within 0.3 eV of it, so in a larger cell the band may take its electrons.", "In the second form at −1, a start whose charge was trapped further off, and so doesn't count as this defect's, lay 0.6 eV lower in the search.", "In the second form at −1, the film doesn't go back once the defect is undone, but in r²SCAN stays 1.22 eV over where it began."], "note_on_the_runs": "A run of rough relaxations has up to four, with the time of all and the steps of the longest.", "run_times": ["rough r²SCAN relaxations of a search, in our DFT code, 29 runs (180 to 181 atoms): 44 to 630 s each on 8 vCPUs (AMD EPYC, Intel Xeon).", "relaxations with a learned potential, and not DFT, 2 runs (181 atoms): 8 to 9 s each on one shared H100.", "rough r²SCAN relaxations of a search, in our DFT code, 29 runs (180 to 181 atoms): 172 to 2,642 s each on 4 vCPUs (AMD EPYC, Intel Xeon).", "r²SCAN relaxation and single point, in our DFT code, 7 runs (180 to 181 atoms): 212 to 692 s each on 8 vCPUs (AMD EPYC, Intel Xeon).", "single points in HSE06, DD-PBE0, HISS, with the search for lower states, in our DFT code, 2 runs (181 atoms): 55 to 69 s each on one H100.", "HSE06 relaxation and single point, in our DFT code, 2 runs (181 atoms): 25 to 31 s each on one H100.", "r²SCAN force constants by finite differences, in our DFT code, 3 runs (181 atoms): 408 to 1,576 s each on 8 vCPUs (Intel Xeon).", "the molecule H₂ in each method, in our DFT code (2 atoms): 44 s on one H200.", "single points in HSE06, DD-PBE0, HISS, with the search for lower states, in our DFT code, 2 runs (180 to 181 atoms): 945 to 1,654 s each on 16 vCPUs (AMD EPYC, Intel Xeon).", "HSE06 relaxation and single point, in our DFT code, 2 runs (180 to 181 atoms): 451 to 1,613 s each on 16 vCPUs (AMD EPYC, Intel Xeon).", "single points in r²SCAN, HSE06, DD-PBE0, HISS, with the search for lower states, in our DFT code (180 atoms): 11,593 s on 32 vCPUs (Intel Xeon).", "single points in HSE06, with the search for lower states, in our DFT code (180 atoms): 43 s on one H100."]}